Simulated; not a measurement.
{"formula": "Mn3Sn2Se2", "space_group": "R-3m", "property": "relaxed structure and formation energy", "method": {"name": "r²SCAN", "program": "dft", "known_error": "On magnetic metals in our tests, it missed measured formation enthalpies by 0.08 eV per atom and volumes by 2% on average. Its competing phases and elements may have used any of our builds. Put on one zero, their energies agreed within 0.13 meV per atom in nine of ten, but about one magnetic run in fifty ended in another state."}, "notes": ["A learned potential took the relaxation's first steps, and DFT finished it. No distortion of lower symmetry was looked for, except any that an order of spins or orbitals brings, so the crystal may be unstable against one.", "The values with spin–orbit coupling rest on a further run, with no atom moved and the spins started along c. All the others leave it out.", "The hull is built from a list of measured and predicted phases of these elements, in the same method. Most of those were relaxed by a learned potential and then loosely by DFT, which in a few left the potential's cell as it was.", "In our tests the cohesive energies of 22 transition metals missed by 0.4 eV per atom on average, and a compound carries its elements' errors in proportion.", "The states at the Fermi level are averaged over about 0.1 eV.", "A label such as Sn1 counts that element's sites, in the structure's order.", "Our list of phases has no other structure of this formula, so none was compared.", "r²SCAN can give a metal moments that are too large, or that the real one lacks, and can choose the wrong order.", "r²SCAN's large moments on Mn made several metals' volumes over 5% too large in our tests."], "caution": "Some of these results are doubtful; see the notes after them.", "structure": {"cell": {"a": 5.943, "c": 14.131}, "sites": [["Mn", "9d", 0.5, 0, 0.5], ["Sn", "3a", 0, 0, 0], ["Sn", "3b", 0, 0, 0.5], ["Se", "6c", 0, 0, 0.2886]], "relaxed_in": "r²SCAN", "before_relaxation": {"source": "a calculated one from the Open Quantum Materials Database", "space_group": "R-3m", "cell": {"a": 5.494, "c": 14.325}, "sites": [["Mn", "9d", 0.5, 0, 0.5], ["Sn", "3a", 0, 0, 0], ["Sn", "3b", 0, 0, 0.5], ["Se", "6c", 0, 0, 0.2891]]}}, "values": {"formation_energy_eV_per_atom": -0.314, "energy_above_hull_meV_per_atom": 238, "cohesive_energy_eV_per_atom": 3.35, "band_gap_eV": 0.0, "states_at_fermi_level_per_eV_per_atom": 0.43, "unenhanced_sommerfeld_coefficient_mJ_per_K2_per_mol_of_atoms": 1.02, "density_g_per_cm3": 6.46, "volume_Å3_per_atom": 20.58, "magnetic_order": "ferrimagnetic", "kind_of_order_is_decided_in_this_method": true, "net_moment_μB_per_formula_unit": 3.46, "formation_energy_with_spin_orbit_eV_per_atom": -0.312, "band_gap_with_spin_orbit_eV": 0.0, "states_at_fermi_level_with_spin_orbit_per_eV_per_atom": 0.43, "dimensions_of_bonding": 3, "is_polar": false, "nearest_neighbours_Å": {"Mn–Se": 2.43, "Mn–Sn": 2.91}, "neighbours": {"Mn": "2 Se at 2.43 Å (180° apart), 4 Sn (2 at 2.91 and 2 at 2.97 Å) and 4 Mn at 2.97 Å", "Sn1": "6 Mn at 2.91 Å and 6 Se at 3.49 Å [2 more Se at 4.08 Å]", "Sn2": "6 Mn at 2.97 Å and 2 Se at 2.99 Å", "Se": "3 Mn at 2.43 Å and 4 Sn (1 at 2.99 and 3 at 3.49 Å) [distorted SeMn₃ trigonal pyramid]"}, "lowest_mixture_of_other_formulas": [{"formula": "MnSe", "space_group": "F-43m", "share_of_atoms": 0.571, "formation_energy_eV_per_atom": -0.94, "structure_is_from": "the Materials Project"}, {"formula": "Mn3Sn2", "space_group": "Pnma", "share_of_atoms": 0.238, "formation_energy_eV_per_atom": -0.062, "structure_is_from": "the Materials Project"}, {"formula": "Sn", "share_of_atoms": 0.191}], "energy_above_that_mixture_meV_per_atom": 238}, "notes_on_the_results": {"notes": ["Through its 6 Se, Sn1 shares edges with 6 Sn, and corners with 6 Sn (Sn–Se–Sn 80°). Through its 2 Se, Sn2 shares corners with 6 Sn (Sn–Se–Sn 80°). That count leaves out Mn.", "The formation energy is relative to antiferromagnetic δ-Mn (lower in r²SCAN than its usual form), grey Sn and trigonal Se.", "The MnSe in the mixture lies 40 meV per atom below its usual form, which is in space group Fm-3m (COD 1541251).", "In its magnetic order, a distortion strains the crystal by up to 0.8%, which is averaged out in the structure that is given."]}, "run_times": {"relaxation_and_ground_state": ["The learned potential PET-OMat, first guess at the structure, which DFT may not use (7 atoms): 13 s on 4 vCPUs (AMD EPYC).", "r²SCAN single point, 10 runs (spin-polarised): from 9 s (7 atoms, 108 k-points) to 25 s (7 atoms, 676 k-points) on 4 vCPUs (AMD EPYC), summing to 2.6 min.", "r²SCAN single point, 9 runs (spin-polarised): from 6 s (14 atoms, 200 k-points, light settings) to 18 s (7 atoms, 600 k-points) on 16 vCPUs, summing to 1.8 min.", "r²SCAN relaxation, 5 runs (spin-polarised): from 9 s (7 atoms, 7×7×7 k-mesh, 2 steps) to 53 s (14 atoms, 196 k-points, 6 steps) on 16 vCPUs (AMD EPYC), summing to 2.0 min.", "r²SCAN single point with band energies (7 atoms, 600 k-points, bands at 400 k-points, spin-polarised): 34 s on 16 vCPUs (AMD EPYC).", "r²SCAN single point with density of states (7 atoms, 5×5×5 k-mesh, 10×10×10 k-mesh for the density of states, spin-polarised): 12 s on 16 vCPUs (AMD EPYC).", "r²SCAN+SOC single point with density of states (7 atoms, 5×5×5 k-mesh, 10×10×10 k-mesh for the density of states): 52 s on 16 vCPUs (AMD EPYC).", "Together these used 99 vCPU-minutes."]}}